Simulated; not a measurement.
{"formula": "GaN", "space_group": "P6_3mc", "property": "relaxed structure and ground state", "method": {"name": "LAK", "program": "VASP 6.6.1", "in_general": "The crystal is relaxed with density functional theory in VASP, a plane-wave PAW code, using LAK, a meta-GGA functional, with spin. DFT starts from a learned potential's guess (PET-MAD or PET-OMat) where that lies near the starting structure, and from the starting structure too where the guess goes far. A few collinear magnetic orders are tried wherever a moment survives, and the relaxation keeps the starting symmetry unless such an order lowers it. All this is at 0 K, for perfectly ordered crystals, without zero-point energy, spin–orbit coupling, a Hubbard U or long-range dispersion forces. VASP gives the energies, forces and stresses, and our own optimiser moves the atoms and the cell, with the stress corrected for the finite cutoff."}, "structure": {"cell": {"a": 3.22, "c": 5.238}, "sites": [["Ga", "2b", "1/3", "2/3", 0], ["N", "2b", "1/3", "2/3", 0.3775]], "relaxed_in": "LAK", "starting_structure": "a calculated one from the Materials Project", "before_relaxation": {"space_group": "P6_3mc", "cell": {"a": 3.189, "c": 5.192}, "sites": [["Ga", "2b", "1/3", "2/3", 0], ["N", "2b", "1/3", "2/3", 0.3768]]}}, "values": {"volume_Å3_per_atom": 11.76, "density_g_per_cm3": 5.91, "formation_energy_eV_per_atom": -0.648, "band_gap_eV": 2.51, "least_direct_gap_eV": 2.51, "magnetic_order": "none"}, "notes_on_the_results": {"notes": ["Relaxed GaN: space group P6_3mc, 4 atoms in the primitive cell, 11.76 Å³ per atom, 5.91 g/cm³", "Neighbours: Ga has 4 N (3 at 1.97 and 1 at 1.98 Å) [GaN₄ tetrahedron]. N has 4 Ga (3 at 1.97 and 1 at 1.98 Å). The shortest Ga–Ga distance is 3.21 Å.", "Formation energy: −0.648 eV per atom, from α-Ga (space group Cmce) and N₂ molecules.", "Magnetism: no moments survive from a start with parallel spins.", "Band gap (LAK): 2.51 eV, direct, at Γ."]}, "run_times": {"this_calculation": ["VASP, LAK single point, 2 runs (4 atoms): 34 s (144 k-points, spin-polarised, light settings) and 40 s (486 k-points) on 4 vCPUs (Intel Xeon).", "The learned potential PET-OMat, finite-difference Hessian to precondition DFT's relaxation (4 atoms): 7 s on 4 vCPUs (Intel Xeon).", "VASP, LAK relaxation (4 atoms, 144 k-points, 4 steps): 79 s on 4 vCPUs (Intel Xeon).", "VASP, LAK single point with band energies (4 atoms, 245 k-points, bands at 128 k-points): 1.9 min on 4 vCPUs (AMD EPYC).", "Together these used 18 vCPU-minutes."]}}